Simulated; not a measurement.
{"formula": "CsRb2SbBr6", "space_group": "P2_1/c", "property": "electric field gradients and quadrupole couplings", "method": {"name": "r²SCAN+rVV10", "program": "dft", "known_error": "In our tests on 74 crystals, 83 quadrupole couplings of various elements lay typically 10% from the measured ones, and within 25% four times in five, though small ones can be far off."}, "notes": ["The gradients are for atoms at rest. Vzz is the tensor's principal value of largest size. A coupling is the size of eQVzz/h, for the isotope's tabulated quadrupole moment Q (Stone, IAEA, INDC(NDS)-0833, 2021). A site's number counts its element's sites in the structure's order.", "Spin–orbit coupling is left out, which can move the gradients at and beside Sb. In our tests it moved some heavy elements' by next to nothing, and Bi's in Bi₂Se₃ by over half.", "The remaining notes are on the crystal's structure and ground state.", "The gap of a halide in r²SCAN+rVV10 is typically 25 to 35% too narrow, by our tests.", "With spin–orbit coupling a gap in r²SCAN+rVV10 is usually too narrow, so it needn't be nearer the real one than the gap without."], "values": {"sites": {"Cs": {"Vzz_1e21_V_per_m2": 5.4, "asymmetry": 0.79, "isotope": "133Cs", "quadrupole_coupling_size_MHz": 0.448, "highest_NQR_line_MHz": 0.09}, "Rb": {"Vzz_1e21_V_per_m2": 2.82, "asymmetry": 0.45, "isotope": "87Rb", "quadrupole_coupling_size_MHz": 9.09, "highest_NQR_line_MHz": 4.69}, "Sb": {"Vzz_1e21_V_per_m2": -2.26, "asymmetry": 0.54, "isotope": "121Sb", "quadrupole_coupling_size_MHz": 29.7, "highest_NQR_line_MHz": 8.48}, "Br1": {"Vzz_1e21_V_per_m2": 22.9, "asymmetry": 0.15, "Vzz_axis": "towards a neighbouring Sb", "isotope": "79Br", "quadrupole_coupling_size_MHz": 171, "highest_NQR_line_MHz": 85.7}, "Br2": {"Vzz_1e21_V_per_m2": 22.2, "asymmetry": 0.1, "Vzz_axis": "towards a neighbouring Sb", "isotope": "79Br", "quadrupole_coupling_size_MHz": 165, "highest_NQR_line_MHz": 82.8}, "Br3": {"Vzz_1e21_V_per_m2": 24.7, "asymmetry": 0.16, "Vzz_axis": "towards a neighbouring Sb", "isotope": "79Br", "quadrupole_coupling_size_MHz": 184, "highest_NQR_line_MHz": 92.4}}}, "structure": {"cell": {"a": 7.943, "b": 8.88, "c": 14.301, "beta": 128.89}, "sites": [["Cs", "2a", 0, 0, 0], ["Rb", "4e", 0.2788, 0.0877, 0.7398], ["Sb", "2d", 0.5, 0, 0.5], ["Br", "4e", 0.1154, 0.0811, 0.2748], ["Br", "4e", 0.261, 0.6605, 0.0506], ["Br", "4e", 0.4543, 0.2359, 0.0933]], "relaxed_in": "r²SCAN+rVV10", "starting_structure": "a calculated one from the Alexandria database"}, "ground_state": {"method": "r²SCAN+rVV10", "program": "dft", "energy_above_hull_meV_per_atom": 45, "magnetic_order": "none"}, "notes_on_the_results": {"notes": ["By Löwdin's projections, Br1's p orbital along the axis of Vzz holds 1.67 electrons, and the two across it 1.92 each on average; Br2's p orbital along the axis of Vzz holds 1.66 electrons, and the two across it 1.92 each on average; Br3's p orbital along the axis of Vzz holds 1.67 electrons, and the two across it 1.93 each on average. These counts move charge from anions to cations, so they compare only between sites with like neighbours, and to about 0.03 electron. In our tests such counts followed large changes of a gradient, but not always those of about 10%."]}, "run_times": {"this_property": ["r²SCAN+rVV10 single point with electric field gradients (20 atoms, 60 k-points): 30 s on 16 vCPUs (Intel Xeon).", "r²SCAN+rVV10 single point (20 atoms, 60 k-points): 33 s on 16 vCPUs (Intel Xeon).", "Together these used 17 vCPU-minutes."]}}